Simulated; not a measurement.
{"formula": "Fe3Ge", "space_group": "Pm-3m", "property": "dilute substitutional solute", "of": {"solute": "Pd"}, "method": {"name": "r²SCAN supercell, relaxed in a fixed cell and corrected for its strain", "program": "dft", "known_error": "In pure non-magnetic metals, plain r²SCAN missed 22 measured heats of solution by 0.13 eV on average and up to 0.5, 32 changes of volume by 0.6 Å³ and up to 3.8, with transition metals' the worst, and 18 bindings with a vacancy by 0.07 eV and up to 0.2, and all three heats at saturation were 0.3 to 0.7 eV too high; no compound was checked; no magnet was checked in this functional."}, "notes": ["One atom of Pd took the place of one of Fe or Ge in a ferromagnetic supercell of 64 atoms that repeats every 10.4 Å, and the atoms were relaxed in the fixed cell. Each of two unlike sites was calculated.", "The remaining notes are on the crystal's structure and ground state.", "r²SCAN can give a metal moments that are too large, or that the real one lacks, and can choose the wrong order."], "structure": {"cell": {"a": 3.663}, "sites": [["Fe", "3c", 0, 0.5, 0.5], ["Ge", "1a", 0, 0, 0]], "relaxed_in": "r²SCAN", "starting_structure": "a calculated one from the Materials Project"}, "values": {"replaces": "Fe", "heat_of_solution_from_its_element_eV": 0.13, "chemical_potential_of_the_replaced_atom_for_that_heat_from_its_element_eV": -0.1, "heat_of_solution_at_saturation_eV": 0.88, "change_of_volume_Å3_per_solute_atom": 4.7}, "ground_state": {"method": "r²SCAN", "program": "dft", "energy_above_hull_meV_per_atom": 0, "magnetic_order": "ferromagnetic"}, "notes_on_the_results": {"notes": ["Its heat of solution on Fe is 0.13 eV, counted from fcc Pd (space group Fm-3m, ferromagnetic in r²SCAN, unlike the real metal; the moments lower that metal by about 10 meV per Pd atom). That is for the growth of the host that favours the solute most, with a chemical potential, counted from the element at 0 K, of −0.10 eV for Fe, in equilibrium with elemental Ge. The heat would be 0.41 eV on Ge, in the growth that favours each. So those differences needn't be site preferences. The Pd prefers the site of Fe to that of Ge by 0.48 eV where the host is grown poorest in Fe, and the site of Fe to that of Ge by 0.21 eV where it is poorest in Ge. At saturation the heat on Fe is 0.88 eV, with chemical potentials, counted from the elements at 0 K, of −0.68 eV for Pd and −0.03 eV for Fe, in equilibrium with solid Fe₉Ge (structure by analogy) and solid Pd₂Ge from the Materials Project. That heat depends on how stable solid Fe₉Ge really is, for which only a predicted structure was used. The higher the heat at saturation, the less dissolves.", "With the Pd on Fe, relaxing moves the nearest atoms: 8 Fe by 0.06 Å outwards; 4 Ge by 0.01 Å outwards. The Pd stays on the site, and as nearest neighbours has 4 Ge at 2.60 Å and 8 Fe at 2.65 Å. By the cell's stress and the host's bulk modulus, each atom of Pd would swell the crystal by 4.7 Å³, or 38% of a mean atom's volume. The Pd has next to no moment. It changes the crystal's net moment by −2.60 μB.", "On Ge the Pd would change the volume by −0.7 Å³, has a moment of 0.29 μB along the host's, and has 12 Fe at 2.62 Å.", "No site between the atoms was calculated. Each cell was relaxed again after the Pd had been pushed 0.3 Å off its place, so that no symmetry could hold it. That gained no more than 0.02 eV. A lower form may still have been missed. Zero-point motion and the entropy of vibrations are left out."]}, "run_times": {"this_property": ["Choice of a supercell: 2 s on 16 vCPUs (AMD EPYC).", "r²SCAN single point, 3 runs (4 atoms, 3,456 k-points, spin-polarised): 7 to 13 s each on 4 vCPUs (AMD EPYC), summing to 32 s.", "r²SCAN single point, 6 runs (64 atoms, spin-polarised): from 29 s (3×3×3 k-mesh) to 3.5 min (6×6×6 k-mesh) on 16 vCPUs (AMD EPYC), summing to 8.1 min.", "r²SCAN relaxation in a fixed cell, 6 runs (64 atoms, 3×3×3 k-mesh, spin-polarised): from 38 s (4 steps) to 5.7 min (5 steps) on 16 vCPUs, summing to 14 min.", "Together these used 6.1 vCPU-hours.", "Its runs, timed or not, include those on the perfect crystal, but not any shared ones behind its elements' energies and its competing phases."]}}